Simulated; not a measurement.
{"formula": "MnScSe3", "space_group": "C2/m", "property": "orbital make-up of the electronic states", "method": {"name": "r²SCAN, with Löwdin's projections of the states", "program": "our DFT code", "known_error": "In our tests on 61 crystals, our DFT code and VASP agreed within 0.05 eV on a centre and 1 point on a share nine times in ten, but another choice of orbitals often changes a share by 10 to 60% of itself, and typically moves a centre by 0.1 eV, or by 0.3 for an early metal's d and 0.7 for a metal's p."}, "notes": ["Our DFT code projects the states on free atoms' orbitals, made orthogonal by Löwdin's method, and our own script averages over energy, so counts and shares are approximate.", "A shell's centre is the mean energy of the middle 80% of its filled states, over all its element's atoms, and its marks are the means around their 10% and 90% points. Its count includes its share of the bonds, so a formally empty shell has one too.", "Energies are from the valence-band top, and states are counted down to −12 eV, or −17 for Sc 3d and Se 4p. A shell may have gaps between its marks, so its centre is a mean and needn't be a level. Weight in a distant band can pull a mark far out, and the centre too.", "The shares of the highest filled and the lowest empty state are means over any states that are degenerate with them. Those within 0.3 eV can differ, since a flatter band nearby can outweigh that state.", "The rest of the states lies in shells that aren't named, such as most elements' outer s, or in no orbital, as between the atoms. Most metals' empty p shells aren't projected on, so their neighbours' counts and shares take in part of that weight.", "The d shell of Sc is wide enough to take in part of the neighbours' states, so its weight in the filled states can be too high.", "These states are calculated without spin–orbit coupling, which would split Se 4p.", "The remaining notes are on the crystal's structure and ground state.", "r²SCAN can choose the wrong magnetic order, or give one to a crystal that really has none."], "caution": "The crystal's structure or ground state is in some doubt; see the notes after the results.", "values": {"filled_shells": {"Mn 3d": {"electrons_per_atom": 5.3, "centre_eV": -3.25, "lower_mark_eV": -4.4, "upper_mark_eV": -1.4}, "Sc 3d": {"electrons_per_atom": 1.7, "centre_eV": null, "lower_mark_eV": null, "upper_mark_eV": -0.9}, "Se 4p": {"electrons_per_atom": 4.7, "centre_eV": -2.56, "lower_mark_eV": -4.5, "upper_mark_eV": -0.8}}, "shares_within_0.3_eV_of_the_valence_band_top_percent": {"Se 4p": 80, "Mn 3d": 13, "Sc 3d": 4, "the rest": 3}, "shares_within_0.3_eV_of_the_conduction_band_bottom_percent": {"Se 4p": 57, "Mn 3d": 28, "Sc 3d": 9, "the rest": 6}, "shares_of_the_highest_filled_state_percent": {"Se 4p": 97, "Sc 3d": 2, "Mn 3d": 1, "the rest": 1}, "shares_of_the_lowest_empty_state_percent": {"Se 4p": 57, "Mn 3d": 31, "Sc 3d": 6, "the rest": 6}}, "structure": {"cell": {"a": 6.678, "b": 11.383, "c": 6.596, "beta": 113.07}, "sites": [["Mn", "4g", 0, 0.1617, 0], ["Sc", "4h", 0, 0.3359, 0.5], ["Se", "4i", 0.2083, 0, 0.2622], ["Se", "8j", 0.2272, 0.3216, 0.2357]], "relaxed_in": "r²SCAN", "starting_structure": "a calculated one from the Alexandria database"}, "ground_state": {"method": "r²SCAN", "program": "our DFT code", "energy_above_hull_meV_per_atom": 99, "magnetic_order": "antiferromagnetic"}, "notes_on_the_results": {"notes": ["Part of Sc 3d lies far down, among the s bands, which pull its lower mark down to −8.8 eV, and can pull its centre too, which comes out at −2.62 eV, so neither is given as a value.", "The remaining notes are on the crystal's structure and ground state.", "Calculated moments can open a gap as narrow as this crystal's in one that is really a metal, as r²SCAN's do in TaSe₂, though a real gap may also be wider."]}, "run_times": {"this_property": ["Our DFT code, r²SCAN single point with density of states (10 atoms, 180 k-points, 900-point k-mesh for the density of states, spin-polarised): 87 s on 16 vCPUs (AMD EPYC)."]}}